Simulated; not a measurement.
{"property": "core-level binding energies and their shifts (XPS)", "surface": "Si(100)-(2×1), with one OH and one H on each dimer, and every OH on the same side of the row", "species": "SF4 (sulfur tetrafluoride), after a reaction on the surface. It is split into F2S (with no bond to the surface) and 2 × F (bonded to the surface's Si). Within the adsorbate 2 S–F bonds opened. Within the slab 1 Si–Si bond opened.", "structure_from": "r²SCAN+rVV10 in our DFT code relaxed it, after a search with a learned potential. That search was for the whole adsorbate and met this product on the way, so other products may lie lower, and the barrier to it wasn't calculated. In that functional it lies at -2.28 eV from the clean slab and the free adsorbate.", "series": ["Core levels of the products of the adsorption of fluorinating gases on Si(100)-(2×1), with one OH and one H on each dimer, and every OH on the same side of the row, changing the gas", "Core levels of the products of the adsorption of compounds of S on Si(100)-(2×1), with one OH and one H on each dimer, and every OH on the same side of the row, changing the ligands", "Core levels of the products of the adsorption of the compounds MF4 on Si(100)-(2×1), with one OH and one H on each dimer, and every OH on the same side of the row, changing the central atom M", "Core levels of the products of the adsorption of SF4 on Si(100), changing how the surface is ended"], "slab": "The slab was cut from the bulk crystal, with 7 atomic layers and an H-capped back. The lowest 2 layers and their H are held. The best arrangements from annealing with the learned potential PET-MAD-S were at most 0.01 eV lower in DFT. Here its cell has 56 Si, 24 H, 4 O, S and 4 F in all, on 1.18 nm², which makes 0.85 of the added species per nm². The clean face is metastable, as a rearranged form of a slab of 84 atoms lies about 0.8 eV lower in r²SCAN+rVV10.", "definition": "A binding energy is the energy that takes one electron out of that atom's core shell, with the other electrons relaxed and the nuclei held, as in the main line of an X-ray photoelectron spectrum (XPS). It counts from the clean face's vacuum level, with the substrate's own lines held where they are on the clean face, as spectra are aligned in practice. A measured spectrum counts from the sample's Fermi level, and so lies several eV lower, so it's the distances between the lines here, the substrate's included, that compare with one. A shift is this line less the other, so that a positive one is a higher binding energy. Its initial-state part is the change in the depth of the shell's Kohn–Sham level without a hole, and its final-state part is the rest, which is negative where the hole is better screened. Satellites, multiplets and vibrations are left out.", "method": "Plane-wave PAW DFT in VASP 6.6.1, in r²SCAN, HSE06 and PBEsol, all on that one structure, with a cutoff of 450 eV, real-space projectors, Gaussian smearing of 0.05 eV, a shifted 2×2 mesh, and the Coulomb kernel cut off across the vacuum. The PAW files are Si_GW, H, O, S_GW and F. Each energy is the difference of two self-consistent total energies, with and without the hole (ΔSCF). The hole is spherical and has no spin, and the rest of the core is frozen. The runs have no spin. The electron leaves the slab. Our own classical correction turns the thin slab, with a hole in every cell, into a thick solid with one hole. It treats the hole as a charge in a layered dielectric (after Komsa and Pasquarello, Phys. Rev. Lett. 110, 095505, 2013), whose permittivity is the slab's own answer to a field in r²SCAN. With a hole the bands' fillings are held, with few or no empty bands, so VASP's warnings of too few bands and of their order are expected. The energy is minimised until a step gains under 3 meV, or for at most 16 steps (twice, if those still gain over 30), in PBEsol from the ground state's orbitals, and then in each other functional from the last one's. That aims at the state which grows out of the ground state, though where the hole pulls an empty level down, electrons can drift into it. HSE06 took one point of that mesh, plus r²SCAN's change from there to the whole mesh. Charges are Bader's, from critic2, and count the hole's own. They're only a rough guide to a shift, since a hole makes its atom's basin swell, and the border between two atoms of one element moves easily. So a species' gain of Bader electrons overstates what the hole draws from the slab, most of all where its atom is bonded to the surface. A bond here is a distance within about 0.4 Å of the sum of two covalent radii.", "scale": "The calculation gives only differences, so each functional is made to match one measured line of each element, which no shift depends on: F 1s at 694.31 eV in HF gas (as given by Beach, 1985); S 2p3/2 at 170.2 eV in H2S gas (as given by Jolly, 1980); Si 2p3/2 at 107.1 eV in SiH4 gas (our estimate from the 107.3 eV that Ozaki et al., 2016 give for Si 2p, which we take for the doublet's centre).", "known_errors": "Our lab check was on bare and ended faces of Si, Ge, diamond and SiC, small organic molecules on Si and Ge, and bare III–V faces. r²SCAN missed 31 measured shifts between two lines of one element in one sample by 0.12 eV on average, or 25% of their mean size (HSE06 by 0.12 eV and PBEsol by 0.14 eV), and by 0.6 at most, and had the right sign in 24 of the 25 of 0.2 eV or more. It missed 6 distances between lines of unlike elements by 0.17 eV on average, or 0.06% (HSE06 by 0.16 eV and PBEsol by 0.24 eV), and by 0.3 at most. In a change of those from one species or surface to another it missed by 0.23 eV, or 25% of the changes' mean size. That met our own marks. It had no case like this one, with such a species on this sort of substrate, so these values' errors may be larger. On the molecules by which we chose the PAW files, r²SCAN's shifts differed on average from those of all-electron PySCF, whose whole core relaxes, by 0.03 eV for F (3%; 8 molecules; 0.01 eV in the final-state part alone), 0.29 eV for S (6%; 6 molecules; 0.05 eV in the final-state part alone) and 0.18 eV for Si (7%; 6 molecules; 0.11 eV in the final-state part alone). In tests on a few insulators and semiconductors, a line moved by 0.03 eV on average and 0.16 at most with the holes twice as far apart, at the same coverage (21 holes, in PBEsol); by 0.03 eV on average and 0.10 at most with a thicker slab (9 holes, in PBEsol); by 0.01 eV on average and 0.08 at most with a finer k-mesh (15 holes, in PBEsol); by 0.03 eV on average and 0.13 at most with a cutoff of 600 eV and exact projectors (9 holes, in r²SCAN). No shift of a surface species from a free molecule was checked against measurements, and such a one also has the error of the face's vacuum level. The lines are for this coverage, and include the field of the species in the other cells. In three PBEsol tests outside metals, a quarter of the coverage moved a line by 0.14 to 0.37 eV, or 14 to 27% of the species' change to the vacuum level. A line also depends on its structure: bonds 0.02 Å shorter moved one molecule's Hf 4f by 0.22 eV.", "substrate": {"about": "Its own lines are of a hole on one atom near the clean slab's middle, which is only 6 Å under its outermost atoms, moved by their initial-state shifts to the mean of that element's atoms there.", "binding_energy_eV": {"Si 2p3/2": {"r²SCAN": 103.57, "HSE06": 103.68, "PBEsol": 103.71}}, "standard_deviation_of_those_atoms'_levels_in_r²SCAN_eV": {"Si": 0.15}, "electronic_permittivity_in_the_slab's_middle_in_r²SCAN": 11.3, "change_of_the_vacuum_level_from_the_clean_face's_in_r²SCAN_eV": 0.29}, "lines": [{"line": "F 1s", "atom": "F1", "which_is": "F, bonded to Si of the surface", "atoms_like_it_with_itself": 2, "bond_lengths_ang": {"surface Si": [1.62]}, "height_over_the_clean_face's_outermost_heavy_atom_ang": 0.2, "binding_energy_eV": {"r²SCAN": 690.35, "HSE06": 690.26, "PBEsol": 690.28}, "shifts": [{"from": "free SF4's F bonded to S (the mean of 4 such atoms, at 693.94 eV in r²SCAN, which lie from 692.80 to 695.08)", "eV": {"r²SCAN": -3.59, "HSE06": -3.66, "PBEsol": -3.6}, "initial-state_part_in_r²SCAN_eV": -1.72, "final-state_part_in_r²SCAN_eV": -1.87}], "in_r²SCAN": {"bader_charge_without_and_with_the_hole_e": [-0.85, -0.06], "species'_gain_of_bader_electrons_with_the_hole": 0.19, "range_of_the_like_atoms'_initial-state_shifts_from_this_one_eV": [0.0, 0.08], "correction_for_the_hole's_images_already_included_eV": 2.73}}, {"line": "S 2p3/2", "atom": "S2", "which_is": "S in F2S (which has no bond to the surface), bonded to 2 F", "atoms_like_it_with_itself": 1, "bond_lengths_ang": {"F": [1.6, 1.6]}, "hydrogen_bonds": ["accepted from O, 2.32 Å from the H"], "height_over_the_clean_face's_outermost_heavy_atom_ang": 2.2, "doubt": "Its energy was slow to settle, probably as electrons drifted into a level that the hole pulls down. So every functional's value may include some or all of that transfer, and a measured line may be split, or lie higher. The hole draws much of an electron from the slab, although its species has no bond to the surface. That state may be weak in a spectrum, whose main line would then lie higher.", "binding_energy_eV": {"r²SCAN": 170.4, "HSE06": 170.92, "PBEsol": 170.21}, "shifts": [{"from": "free SF4's S bonded to 4 F", "eV": {"r²SCAN": -7.0, "HSE06": -6.84, "PBEsol": -6.84}, "initial-state_part_in_r²SCAN_eV": -3.69, "final-state_part_in_r²SCAN_eV": -3.31}], "in_r²SCAN": {"bader_charge_without_and_with_the_hole_e": [1.34, 1.16], "species'_gain_of_bader_electrons_with_the_hole": 0.65, "correction_for_the_hole's_images_already_included_eV": 2.69}}, {"line": "F 1s", "atom": "F3", "which_is": "F in F2S (which has no bond to the surface), bonded to S", "atoms_like_it_with_itself": 2, "bond_lengths_ang": {"S": [1.6]}, "height_over_the_clean_face's_outermost_heavy_atom_ang": 3.3, "doubt": "Its energy was slow to settle, probably as electrons drifted into a level that the hole pulls down. So every functional's value may include some or all of that transfer, and a measured line may be split, or lie higher. The hole draws much of an electron from the slab, although its species has no bond to the surface. That state may be weak in a spectrum, whose main line would then lie higher.", "binding_energy_eV": {"r²SCAN": 691.47, "HSE06": 691.63, "PBEsol": 691.33}, "shifts": [{"from": "free SF4's F bonded to S (the mean of 4 such atoms, at 693.94 eV in r²SCAN, which lie from 692.80 to 695.08)", "eV": {"r²SCAN": -2.47, "HSE06": -2.29, "PBEsol": -2.56}, "initial-state_part_in_r²SCAN_eV": -0.18, "final-state_part_in_r²SCAN_eV": -2.29}], "in_r²SCAN": {"bader_charge_without_and_with_the_hole_e": [-0.66, 0.03], "species'_gain_of_bader_electrons_with_the_hole": 0.46, "range_of_the_like_atoms'_initial-state_shifts_from_this_one_eV": [0.0, 0.12], "correction_for_the_hole's_images_already_included_eV": 3.05}}, {"line": "Si 2p3/2", "atom": "Si4", "which_is": "surface Si bonded to 3 Si, and to F of the species", "atoms_like_it_with_itself": 1, "bond_lengths_ang": {"Si": [2.33, 2.35, 2.36], "species F": [1.63]}, "height_over_the_clean_face's_outermost_heavy_atom_ang": -2.9, "binding_energy_eV": {"r²SCAN": 104.59, "HSE06": 104.72, "PBEsol": 104.61}, "shifts": [{"from": "the substrate's own line", "eV": {"r²SCAN": 1.02, "HSE06": 1.04, "PBEsol": 0.9}, "initial-state_part_in_r²SCAN_eV": 0.66, "final-state_part_in_r²SCAN_eV": 0.36}], "in_r²SCAN": {"bader_charge_without_and_with_the_hole_e": [0.6, -0.39], "correction_for_the_hole's_images_already_included_eV": 2.34}}, {"line": "Si 2p3/2", "atom": "Si5", "which_is": "surface Si bonded to O and 2 Si, and to F of the species", "atoms_like_it_with_itself": 1, "bond_lengths_ang": {"O": [1.64], "Si": [2.39, 2.44], "species F": [1.62]}, "height_over_the_clean_face's_outermost_heavy_atom_ang": -0.7, "binding_energy_eV": {"r²SCAN": 105.61, "HSE06": 105.71, "PBEsol": 105.55}, "shifts": [{"from": "the substrate's own line", "eV": {"r²SCAN": 2.04, "HSE06": 2.02, "PBEsol": 1.84}, "initial-state_part_in_r²SCAN_eV": 1.25, "final-state_part_in_r²SCAN_eV": 0.79}], "in_r²SCAN": {"bader_charge_without_and_with_the_hole_e": [1.61, 1.03], "correction_for_the_hole's_images_already_included_eV": 2.52}}], "agreement_of_the_functionals": {"shifts_whose_sign_they_agree_on": 5, "shifts_whose_sign_they_disagree_on": 0, "their_mean_span": "0.17 eV, or 5% of the shifts' mean size"}, "clean_face's_top_atoms'_binding_energies_in_r²SCAN_eV": ["Si bonded to O and 3 Si, 1.5 Å deep: 104.55", "Si bonded to H and 3 Si, 1.5 Å deep: 103.77", "Si bonded to 4 Si, 2.8 Å deep: 103.48"], "structure": {"about": "In Å, with z along the outward normal. The atoms with lines are numbered, and the rest of the species and the slab's nearest atoms follow.", "cell_ang": [[10.872, 0.0, 0.0], [0.0, 10.872, 0.0], [0.0, 0.0, 24.0]], "atoms": ["F1 0.00 0.00 0.00", "S2 -0.70 -1.62 1.93", "F3 -1.14 -2.71 3.01", "Si4 -1.65 -1.05 -3.13", "Si5 1.32 0.14 -0.93", "F -0.88 0.09 -2.26", "F 0.41 -2.50 1.19", "O 2.47 0.58 0.16", "H 2.57 1.52 0.40", "H -2.38 -2.10 0.39", "Si -2.96 0.43 -4.38", "Si -0.13 -2.25 -4.46", "Si -2.40 -2.81 -1.76", "Si 2.31 -1.91 -1.66", "Si 1.41 1.73 -2.77", "H -0.29 -4.85 -0.36", "H 2.92 -2.56 -0.45", "O -3.00 -2.48 -0.25", "Si 3.27 2.77 -1.81", "Si 3.96 -0.86 -2.97", "O 2.90 3.25 -0.24"]}, "run_times": ["the ground state of a slab in VASP, in PBEsol and then r²SCAN, with its answer to a field (89 atoms): 546 s on 16 vCPUs (AMD EPYC).", "the ground state of a slab in VASP, in PBEsol and then r²SCAN and then HSE06 (89 atoms): 442 s on 16 vCPUs (Intel Xeon).", "a core hole of a slab in VASP, in PBEsol and then r²SCAN, 5 runs (89 atoms): 328 to 481 s each on 16 vCPUs (AMD EPYC, Intel Xeon).", "a core hole of a slab in VASP, in PBEsol and then r²SCAN and then HSE06, 5 runs (89 atoms): 397 to 747 s each on 16 vCPUs (AMD EPYC, Intel Xeon)."]}